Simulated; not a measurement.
{"step": "SiF3N(CH3)2* → SiF2N(CH3)2* + F*", "face": "IrSi(011)", "about": "Part of a network of reactions for the thermal atomic layer deposition of IrSi on itself. The slab was cut from the crystal at rev-vdW-DF2's lattice (a = 5.556, b = 3.295, c = 6.265 Å), and is 7.4 Å thick, with its lowest 50% of atoms held and Si outermost. In rev-vdW-DF2 it had the lowest surface energy, by only 1 to 3%, of 38 endings of 9 low-index faces that aren't polar, each in its smallest cell, at chemical potentials midway between those of the film's equilibria with its two neighbouring solids. In rev-vdW-DF2's tests of this slab with Cl, CO and an adatom, a finer k-mesh than the energies' moved an energy of adsorption by up to 0.03 eV (1.6%), and more held layers by 0.07 eV (4.1%), where the percentages are of those energies' mean size.", "method": "Plane-wave PAW DFT in our DFT code. rev-vdW-DF2 made the structures and vibrations, from starts that learned potentials proposed, and r²SCAN+rVV10, optB88-vdW and RPBE are single points on those structures. optB88-vdW is close kin to rev-vdW-DF2, so their agreement shows little, and RPBE has no dispersion, so it binds large fragments too weakly. A star marks what is adsorbed. Each fragment is alone in its cell on a clean face, where a film that grows is crowded and rough. Energies are electronic, with no zero-point energy unless they say so. The slab is Ir48Si48, with its lowest 48 atoms held, in a cell of 1.57 nm² by 25 Å, with a dipole correction. Its k-mesh is 2×2 shifted for structures and 2×2 shifted for energies, which are extrapolated from a Gaussian smearing of 0.2 eV. Each energy had a search for lower electronic states. rev-vdW-DF2's also tested for a magnet, and the other methods have spin only where it found one. Wavenumbers are with the slab held still, so by the reduced mass the stretch of a bond to one of its atoms is too low, by up to about half where that atom is much the lighter. Reactants and products are each at their lowest found, and apart, from runs that aren't among those timed here. For a metal complex that any cycle doses, a whole silane, H2, O2, O3 and N2O, that is only among the forms in which it lands from the gas. Free molecules and solids were relaxed in rev-vdW-DF2 too, in cells and meshes of their own, and each method has one cutoff for them and the slab. Atoms count as bonded within 1.22 times the sum of their covalent radii plus 0.1 Å, and hollows of different stacking aren't told apart.", "search": "The learned potential PET-MAD began 18 scans and 40 guesses with the bonds half made, and refined the lowest, which it also tried at 24 other places. Another learned potential climbed from 32 copies of the lowest tops. DFT tried 2 of the lowest paths, and a lower one may exist. Moves between sites and conformers are taken to be faster than the step. One calculator jumped between all these structures, which is the likely cause of any warning on its trajectory's energy.", "known_errors": ["Against 15 barriers of small molecules on Ru, Rh, Ir and NiAl, derived from measurements (three are those of functionals that match molecular beams, one of them RPBE), the mean absolute error was 0.41 eV (46% of the mean size) in rev-vdW-DF2, 0.50 (55%) in r²SCAN+rVV10, 0.35 (39%) in optB88-vdW and 0.16 (18%) in RPBE. On average rev-vdW-DF2 put the 7 from the gas 0.56 eV (77%) too low, the 5 splittings on the surface 0.29 eV (31%) too low and the 3 recombinations 0.28 eV (22%) too high. In rev-vdW-DF2, 29 differences between them of over 0.2 eV (0.87 on average) were 58% off, and 86% had the right sign. So rev-vdW-DF2 missed our pass mark (0.2 eV and 25%, with differences under 50% off and 85% right in sign). RPBE met it. Trends between faces are barely tested. No measured case had a halogen, a precursor or a large ligand, or was on Mo or a silicide.", "A random 162 steps were searched again on PET-MAD alone, about three times as hard and from another seed. In rev-vdW-DF2 its top was over 0.1 eV lower (about 14% of a typical barrier) in 24, and that much higher in 11. Only 10 of the lower ones were converged saddles that lead to the products, and those were at most 0.5 eV lower.", "As a test of the program alone, VASP made r²SCAN+rVV10 single points on the same structures for 1099 steps of smaller fragments without spin. Its barriers differed from our DFT code's by a mean 0.004 eV (0.6% of their mean size), and by at most 0.03."], "outcome": "The top is a saddle that was converged on DFT's forces, with a negative curvature along its mode. DFT relaxations from its two sides gave the structures before and after it. Those could stop at 0.05 eV/Å, so either may be a shelf and no true minimum. The saddle's mode hardly changes the reacting Si–F distance, so it's mainly another motion, such as a turn, a slide or an approach to the slab.", "top_above_the_reactants_eV": {"rev-vdW-DF2": 0.16, "r²SCAN+rVV10": 0.16, "optB88-vdW": 0.2, "RPBE": 0.3, "range": "0.14 eV, 68% of their mean size (0.04 eV without RPBE)"}, "top_above_the_free_molecule_eV": {"rev-vdW-DF2": -0.81, "r²SCAN+rVV10": -1.11, "optB88-vdW": -0.82, "RPBE": 0.43, "range": "1.54 eV, 194% of their mean size (0.30 eV without RPBE)", "signs": "differ, but only by RPBE's"}, "reaction_energy_eV": {"rev-vdW-DF2": -1.62, "r²SCAN+rVV10": -1.78, "optB88-vdW": -1.55, "RPBE": -1.54, "range": "0.24 eV, 15% of their mean size (0.23 eV without RPBE)", "signs": "agree"}, "rates": {"about": "By transition-state theory, at kT/h over the highest in free energy of the top and the two sides, with no tunnelling, diffusion or count of equivalent paths. Where two fragments meet, a constant is per site, and is to be multiplied by both coverages. The adsorbate's atoms vibrate harmonically on a rigid slab, with imaginary modes and those under 50 cm⁻¹ raised to that, which understates the entropy of what is loosely bound.", "°C": [200, 300, 400], "forward": {"rev-vdW-DF2_zero_point_change_to_the_top_eV": -0.02, "rev-vdW-DF2_prefactor_over_the_top_at_300_°C_per_s": "1.1e+12", "log10_rate_constant_per_s": {"rev-vdW-DF2": [10.5, 10.7, 10.9], "r²SCAN+rVV10": [10.5, 10.8, 11.0], "optB88-vdW": [10.1, 10.4, 10.7], "RPBE": [9.0, 9.5, 9.9], "range": [1.5, 1.3, 1.1], "range_without_RPBE": [0.4, 0.4, 0.3]}}, "backward": {"rev-vdW-DF2_zero_point_change_to_the_top_eV": 0.0, "rev-vdW-DF2_prefactor_over_the_top_at_300_°C_per_s": "4.9e+12", "log10_rate_constant_per_s": {"rev-vdW-DF2": [-6.4, -3.1, -0.7], "r²SCAN+rVV10": [-8.0, -4.4, -1.8], "optB88-vdW": [-6.0, -2.7, -0.4], "RPBE": [-7.0, -3.6, -1.1], "range": [2.0, 1.7, 1.4], "range_without_RPBE": [2.0, 1.7, 1.4]}}, "from_the_gas": {"about": "Of an ideal gas that is trapped at every collision, and then either leaves or takes this step, on 15 sites a nm².", "collisions_per_site_and_s_at_10_Pa": [7100.0, 6500.0, 6000.0], "log10_chance_per_collision": {"rev-vdW-DF2": [0.0, -0.1, -0.4], "r²SCAN+rVV10": [0.0, 0.0, 0.0], "optB88-vdW": [0.0, -0.1, -0.4], "RPBE": [-11.2, -10.2, -9.5], "range": [11.2, 10.2, 9.5], "range_without_RPBE": [0.0, 0.1, 0.4]}}}, "in_rev-vdW-DF2": {"apart": {"SiF3N(CH3)2*": "N to 1 Si", "SiF2N(CH3)2*": "N to 1 Si; Si to 1 Ir and 1 Si", "F*": "F to 1 Si"}, "along_the_path": {"before": {"eV_against_the_top_on_the_structures_mesh": -0.16, "parting_Si10–F13_Å": 1.58, "bonded": "N to 1 Si"}, "top": {"eV_against_the_top_on_the_structures_mesh": 0.0, "parting_Si10–F13_Å": 1.62, "bonded": "N to 1 Si"}, "after": {"eV_against_the_top_on_the_structures_mesh": -1.63, "parting_Si10–F13_Å": 3.18, "bonded": "N to 1 Si; Si to 1 Ir and 1 Si; F to 1 Si"}}, "at_the_top": {"bonds_to_the_slab_Å": {"N5–Si(s)": [1.94]}, "own_bonds_Å": {"C1–N5": 1.5, "N5–C6": 1.5, "N5–Si10": 1.86, "Si10–F11": 1.62, "Si10–F12": 1.59, "Si10–F13": 1.62}, "bader_charge_e": -0.27, "bader_charges_e": {"C1": 0.25, "N5": -1.54, "C6": 0.26, "Si10": 3.06, "F11": -0.84, "F12": -0.87, "F13": -0.87}, "work_function_eV": {"clean": 4.95, "with_it": 4.64}, "largest_move_of_a_slab_atom_Å": 0.11, "wavenumbers_cm-1": "69i 31 72 86 96 133 162 219 226 236 269 282 297 302 391 407 502 600 747 787 849 916 978 1080 1088 1159 1204 1380 1408 1421 1427 1445 1448 2935 2947 3011 3023 3034 3051", "structure_Å": "C1 0.00 0.00 2.72; H2 -0.07 -0.13 3.80; H3 1.05 0.09 2.40; H4 -0.54 0.90 2.41; N5 -0.59 -1.20 2.03; C6 0.08 -2.43 2.57; H7 -0.35 -3.32 2.09; H8 1.15 -2.39 2.32; H9 -0.07 -2.48 3.66; Si10 -2.42 -1.24 2.32; F11 -2.30 -1.16 3.94; F12 -3.21 0.13 2.10; F13 -3.14 -2.69 2.31; Si(s) -0.46 -1.10 0.10"}}, "notes": ["SiF3N(CH3)2* is taken as it lands from the gas, with no full bond from its Si to the slab. A form with one may be much lower, and may be the one in which it lands on another face.", "In RPBE the reactant lies above the free molecule at this structure, so that method's rates here mean little."], "run_times": ["a search for a fragment's poses with the learned potential PET-MAD (109 atoms): 787 s on 16 vCPUs (AMD EPYC).", "a search for a step's saddles with the learned potential PET-MAD (109 atoms): 1,794 s on 16 vCPUs (AMD EPYC).", "rev-vdW-DF2 search for a saddle and its ends in our DFT code, with the learned potential PET-MAD choosing the steps (109 atoms): 767 s on 16 vCPUs (AMD EPYC).", "rev-vdW-DF2 relaxation of a slab in our DFT code (96 atoms): 55 s on 16 vCPUs (AMD EPYC).", "rev-vdW-DF2 single point on a slab in our DFT code, with a search for lower electronic states, 3 runs (96 to 109 atoms): 29 to 404 s each on 16 vCPUs (AMD EPYC).", "r²SCAN+rVV10 single point on a slab in our DFT code, with a search for lower electronic states, 2 runs (96 to 109 atoms): 116 to 247 s each on 16 vCPUs (AMD EPYC, Intel Xeon).", "optB88-vdW single point on a slab in our DFT code, with a search for lower electronic states, 2 runs (96 to 109 atoms): 31 to 142 s each on 16 vCPUs (AMD EPYC, Intel Xeon).", "RPBE single point on a slab in our DFT code, with a search for lower electronic states, 2 runs (96 to 109 atoms): 21 to 55 s each on 16 vCPUs (AMD EPYC).", "searches for saddles and their ends with a learned potential, and not DFT (109 atoms): 21 s on one shared H100.", "rev-vdW-DF2 force constants of an adsorbate by finite differences in our DFT code, 3 runs (109 atoms): 606 to 1,603 s each on 16 vCPUs (AMD EPYC, Intel Xeon)."]}